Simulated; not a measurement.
{"formula": "C13HF9N2", "space_group": "P-1", "property": "band gap", "method": {"name": "HSE06, without phonons or spin–orbit coupling, but for the values that name the coupling", "program": "dft", "known_error": ""}, "notes": ["Coordinates of k are in the reciprocal axes of the conventional cell."], "values": {"band_gap_eV": 3.99, "gap_type": "direct", "valence_top_at": "zone-boundary point k = (0.5, 0, 0)", "conduction_bottom_at": "zone-boundary point k = (0.5, 0, 0)", "least_direct_gap_eV": 3.99, "band_gap_with_spin_orbit_eV": 3.99}, "structure": {"cell": {"a": 3.602, "b": 12.265, "c": 13.661, "alpha": 68.08, "beta": 82.4, "gamma": 89.61}, "sites": [["C", "2i", 0.0125, 0.1197, 0.206], ["C", "2i", 0.0243, 0.8893, 0.2639], ["C", "2i", 0.0227, 0.137, 0.3012], ["C", "2i", 0.0304, 0.3567, 0.6566], ["C", "2i", 0.0724, 0.7581, 0.6876], ["C", "2i", 0.0865, 0.7836, 0.8792], ["C", "2i", 0.1108, 0.0092, 0.1938], ["C", "2i", 0.1622, 0.7011, 0.2432], ["C", "2i", 0.1816, 0.6656, 0.7729], ["C", "2i", 0.1761, 0.1724, 0.635], ["C", "2i", 0.186, 0.6786, 0.8694], ["C", "2i", 0.1864, 0.8236, 0.2044], ["C", "2i", 0.2009, 0.2936, 0.5965], ["H", "2i", 0.4824, 0.8905, 0.0433], ["N", "2i", 0.3037, 0.0131, 0.1026], ["N", "2i", 0.351, 0.9021, 0.1096], ["F", "2i", 0.0486, 0.7449, 0.5966], ["F", "2i", 0.0641, 0.4732, 0.615], ["F", "2i", 0.0975, 0.7897, 0.9745], ["F", "2i", 0.1429, 0.0534, 0.3835], ["F", "2i", 0.2816, 0.5659, 0.7626], ["F", "2i", 0.2933, 0.5913, 0.9514], ["F", "2i", 0.3232, 0.6424, 0.1853], ["F", "2i", 0.3547, 0.1174, 0.5765], ["F", "2i", 0.3984, 0.3544, 0.5024]], "relaxed_in": "r²SCAN+rVV10", "starting_structure": "a measured one from the Crystallography Open Database"}, "ground_state": {"method": "r²SCAN+rVV10", "program": "dft", "energy_above_hull_meV_per_atom": 326, "band_gap_eV": 3.22, "magnetic_order": "none"}, "notes_on_the_results": {"notes": ["The valence bands are as high at a point near k = (0.35, 0.06, 0.14), to within 0.01 eV.", "The conduction bands are as low at the zone-boundary point k = (0.5, −0.5, 0), to within 0.01 eV.", "Spin–orbit coupling doesn't change the gap in r²SCAN on this structure, and so is taken not to change HSE06's.", "The remaining notes are on the crystal's structure and ground state.", "Its volume ends 7% smaller than in the measured structure from which it began. The calculation leaves out thermal and zero-point expansion."]}, "run_times": {"this_property": ["HSE06 single point with band energies (50 atoms, 16 k-points, bands at 6 k-points): 48 s on 32 vCPUs (Intel Xeon).", "r²SCAN single point, 2 runs (50 atoms): 21 s (24 k-points) and 51 s (84 k-points) on 16 vCPUs (Intel Xeon).", "r²SCAN single point with band energies, 2 runs (50 atoms, 24 k-points): 48 s (bands at 74 k-points) and 67 s (bands at 105 k-points) on 16 vCPUs (Intel Xeon).", "r²SCAN+SOC single point with band energies (50 atoms, 24 k-points, with a search for the band edges over many further k-points): 75 s on 16 vCPUs (Intel Xeon).", "Together these used 95 vCPU-minutes.", "Of these, the runs added for a study of the band edges with spin–orbit coupling (methods run: r²SCAN, r²SCAN+SOC) used 70 vCPU-minutes.", "A calculation may also rest on runs that weren't added for it."]}}